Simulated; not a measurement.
{"formula": "C4H12I3O2S2Tl", "space_group": "C2/c", "property": "Bader charges", "method": {"name": "r²SCAN+rVV10, with Bader's analysis of the density", "program": "our DFT code", "known_error": "In our tests on over 100 crystals, our DFT code's and VASP's mean charges of an element differed by 0.01 e in the median, and by about 0.3 e at most, in perchlorates, where our DFT code's match a calculation with all the electrons."}, "notes": ["Sites are numbered by element in the order of the structure's list, and are given only where an element's atoms differ by 0.05 e or more.", "A Bader charge is not an oxidation state: in a salt it's usually smaller, and in an alloy it also counts how the atoms share the space.", "Our own script averages the atoms' charges, and gives any maximum of the density on a bond between two like atoms of a non-metal or metalloid to those atoms.", "The values leave out spin–orbit coupling.", "The remaining notes are on the crystal's structure and ground state.", "In a crystal of molecules, the gap in r²SCAN+rVV10 was typically 35 to 45% narrower than by G₀W₀ in our tests.", "With spin–orbit coupling a gap in r²SCAN+rVV10 is usually too narrow, so it needn't be nearer the real one than the gap without."], "values": {"mean_charges_e": {"Tl": 1.02, "H": 0.09, "C": -0.21, "O": -1.31, "S": 1.22, "I": -0.36}, "charges_of_unlike_sites_e": {"H1": 0.08, "H2": 0.08, "H3": 0.1, "H4": 0.07, "H5": 0.13, "H6": 0.08}, "mean_basin_volumes_Å3": {"Tl": 22.6, "H": 6.8, "C": 11.2, "O": 16.5, "S": 17.9, "I": 54.0}}, "structure": {"cell": {"a": 9, "b": 14.952, "c": 11.94, "beta": 103.23}, "sites": [["Tl", "4e", 0, 0.2217, 0.25], ["H", "8f", 0.0493, 0.1408, 0.6231], ["H", "8f", 0.0939, 0.0637, 0.8546], ["H", "8f", 0.1339, 0.1821, 0.8626], ["H", "8f", 0.1045, 0.3951, 0.8567], ["H", "8f", 0.1224, 0.3382, 0.9922], ["H", "8f", 0.1422, 0.4582, -0.0129], ["C", "8f", 0.0728, 0.1275, 0.8928], ["C", "8f", 0.1604, 0.3945, 0.9478], ["O", "8f", 0.1265, 0.2122, 0.0912], ["S", "8f", 0.1406, 0.1176, 0.0453], ["I", "4e", 0, 0.4056, 0.25], ["I", "8f", 0.2521, 0.3695, 0.6157]], "relaxed_in": "r²SCAN+rVV10", "starting_structure": "a measured one from the Crystallography Open Database"}, "ground_state": {"method": "r²SCAN+rVV10", "program": "our DFT code", "energy_above_hull_meV_per_atom": 129, "magnetic_order": "none"}, "notes_on_the_results": {"notes": ["The basins leave out 3% of the cell, where the density is under 0.001 electrons per bohr³."]}, "run_times": {"this_property": ["Our DFT code, r²SCAN+rVV10 single point with Bader charges (48 atoms, 63 k-points): 38 s on 16 vCPUs (Intel Xeon)."]}}